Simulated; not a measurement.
{"property": "XPS core-level shifts at a defect", "host": "In₀.₅Ga₀.₅As, with In and Ga in alternate (001) planes (the real alloy is mostly random)", "formula": "InGaAs2", "space_group": "P-4m2", "defect": "Te on a site of As next to Zn on a site of Ga", "symbol": "Te_As–Zn_Ga(0)", "charge": 0, "series": ["Core-level shifts of Te in In₀.₅Ga₀.₅As, with In and Ga in alternate (001) planes (the real alloy is mostly random)", "Core-level shifts of Zn in In₀.₅Ga₀.₅As, with In and Ga in alternate (001) planes (the real alloy is mostly random)", "Core-level shifts of the host's atoms around a guest on a site of As next to Zn on a site of Ga in In₀.₅Ga₀.₅As, with In and Ga in alternate (001) planes (the real alloy is mostly random)"], "method": "Every value is calculated by DFT, and not measured, in the plane-wave PAW program VASP 6.6.1. The cell has 216 sites, on a lattice from r²SCAN in our DFT code, with one mean-value k-point, a cutoff of 410 eV, a finer grid for the density than usual and the PAW files As_GW, Ga_GW, In, Te_GW and Zn. The In that gets a hole has In_d instead, whose d shell is in the valence, both with the hole and without, but not in the relaxation or the table of atoms. The start is the lowest state of this charge in an earlier search of many sites, shapes and spins, in r²SCAN and HSE06. Its relaxation is in the meta-GGA r²SCAN, as a closed shell. That state's bonds, charges and core levels are used to choose at most three atoms, within 5.5 Å of the defect. On that structure, r²SCAN, the screened hybrid HSE06 and the GGA PBEsol give each one's binding energy as the difference of two total energies (ΔSCF), without and with a whole core hole. Its electron leaves the cell, the valence electrons relax, and the atoms and the other core electrons are held. The hole has no spin, and there is no spin–orbit coupling. Such an energy holds a constant of the PAW file, so only its shift is given, from a reference in the same supercell. Our own code aligns each cell with the perfect one by its far atoms' core levels, and takes out the potential of a charged defect's images, as Kumagai and Oba's point charges (Phys. Rev. B 89, 195205) in the crystal's calculated static permittivity. Bader charges are from critic2, with the smooth valence density summed in the whole density's basins, so they can differ from all-electron ones. The warm-ups start from neutral atoms' density, which in a charged cell draws a harmless warning from VASP's mixer (BRMIX).", "definitions": "A positive shift is to a higher binding energy. It's that between two peaks of one sample, with one Fermi level, in the limit of few defects. A defect that moves the Fermi level also moves all the peaks together, which isn't counted. A charged defect's own potential is counted, with no screening by free carriers or by a nearby defect of the other sign. The initial-state part is from the Kohn–Sham core level in the ground state, and the screening part is the rest, which is negative where the electrons screen the hole better than at the reference. The final state is the one that an SCF with a closed shell reached, and there are no satellites, widths or intensities. Few atoms lie beside a dilute defect, so a shift doesn't show that its peak could be seen. A small v is a vacancy.", "lab_check": "This method missed its lab check, whose mark was a mean miss of 25%. On 36 shifts of a host's atom with one or two known bonds changed, r²SCAN's mean miss was 0.63 eV, or 56% of the measured shifts' mean size (59% in HSE06 and 52% in PBEsol). Of the 34 that were measured at 0.3 eV or more, it gave 33 the right sign and 1 almost no shift, but it gave the smaller shift of Si–H in silicon the wrong sign. All are lines of O, C, Si, Ge or As, so no metal's line was checked, and none was measured at a lone defect in a bulk crystal. They are of the same bond at a surface, at an interface or in a film, where its strain, screening and charge differ. Our shift was too large in 13 of the 14 where our defect was charged (mostly O–H), and too small in 15 of the 22 where it was neutral. On 6 shifts between two forms of a guest, mostly in heavily doped or implanted samples, r²SCAN's mean miss was 2.55 eV (89%), with every sign right. Most of that miss is from two shifts in SiO₂ between forms of opposite charge, which it made about 2.5 times too large.", "known_error": "In our tests in r²SCAN, a cell about twice as large moved 35 shifts at 16 charged defects by a mean 0.02 eV (1.5% of their mean size) and at most 0.08, and 12 shifts at 6 neutral ones by a mean 0.04 eV (6%) and at most 0.15, at a deep defect in silicon. A cutoff of 600 eV with harder PAW files for the light elements moved 20 shifts by a mean 0.01 eV (0.7%). Like atoms' core levels in the perfect cells differ by up to 0.04 eV, and mostly by under 0.01, so a shift of under 0.1 eV means little. Searching 61 defects again, with three times the random moves, found a lower state at 7 of their 183 stable charges (4%).", "notes": ["With one k-point, atoms that should be alike beside a deep defect in silicon can differ in their places and shifts, and the most shifted of them is the one given. This host's narrow gap probably gives it the same error."], "lines": [{"line": "Te 3d", "atom": "Te1", "which": "the defect's own Te", "neighbours_in_r²SCAN": "1 Ga at 2.69 Å, 1 Zn at 2.74 Å and 2 In at 2.82 to 2.83 Å", "Bader_charge_in_r²SCAN_e": -0.55, "against": "the line of Te_As(+1) in the same crystal", "shift_eV": {"r²SCAN": -0.39, "HSE06": -0.4, "PBEsol": -0.36}, "agreement_between_methods": "The three methods agree on the sign. They span 0.04 eV, or 10% of their mean size.", "parts_in_r²SCAN_eV": {"initial_state": -0.43, "screening": 0.04}, "alignment_and_images_included_in_r²SCAN_eV": -0.17, "reference_sites_in_r²SCAN": [{"neighbours": "2 Ga at 2.73 Å and 2 In at 2.85 Å", "Bader_charge_e": -0.53}]}, {"line": "Zn 2p", "atom": "Zn2", "which": "the defect's own Zn", "neighbours_in_r²SCAN": "3 As at 2.43 to 2.44 Å and 1 Te at 2.74 Å", "Bader_charge_in_r²SCAN_e": 0.57, "against": "the line of Zn_Ga(-1) in the same crystal", "shift_eV": {"r²SCAN": 0.43, "HSE06": 0.44, "PBEsol": 0.39}, "agreement_between_methods": "The three methods agree on the sign. They span 0.05 eV, or 12% of their mean size.", "parts_in_r²SCAN_eV": {"initial_state": 0.4, "screening": 0.03}, "alignment_and_images_included_in_r²SCAN_eV": 0.19, "reference_sites_in_r²SCAN": [{"neighbours": "4 As at 2.47 Å", "Bader_charge_e": 0.58}]}, {"line": "In 3d", "atom": "In8", "which": "the In whose bonds the defect changes most, or one of several such, which is on or near a site of its own, 2.8 Å from the nearest part of the defect", "neighbours_in_r²SCAN": "3 As at 2.60 to 2.61 Å and 1 Te at 2.83 Å", "Bader_charge_in_r²SCAN_e": 0.7, "against": "the line of In in the perfect crystal", "shift_eV": {"r²SCAN": 0.2, "HSE06": 0.21, "PBEsol": 0.18}, "agreement_between_methods": "The three methods agree on the sign. They span 0.03 eV, or 15% of their mean size.", "parts_in_r²SCAN_eV": {"initial_state": 0.2, "screening": 0.0}, "alignment_and_images_included_in_r²SCAN_eV": 0.02, "reference_sites_in_r²SCAN": [{"neighbours": "4 As at 2.63 Å", "Bader_charge_e": 0.71}]}], "structure_in_r²SCAN": {"shape": "One Te lies on a 4-fold site of As, with 1 Ga at 2.69 Å, 1 Zn at 2.74 Å and 2 In at 2.82 to 2.83 Å. One Zn lies on a 4-fold site of Ga, with 3 As at 2.43 to 2.44 Å and 1 Te at 2.74 Å. Those two atoms are 2.74 Å apart.", "largest_force_eV_per_Å": 0.02, "triplet_above_the_closed_shell_at_this_structure_and_k_point_eV": 1.19, "nearest_and_most_shifted_atoms": {"columns": "atom, x, y and z (Å from the defect's middle), Bader charge (e), and initial-state shift (eV; As 3d, Ga 2p, In 3d, Te 3d and Zn 2p) from its own site in the perfect crystal, or for one of the defect's own atoms from its reference. The initial-state shifts of Ga and In are rough here, with the d shell frozen, which has moved them by up to 0.6 eV, or more than their size", "rows": ["Te1 -1.150 0.002 -0.745 -0.55 -0.43", "Zn2 1.150 -0.002 0.746 +0.57 +0.40", "As3 3.071 0.003 -0.746 -0.70 -0.27", "As4 0.946 2.099 1.973 -0.71 -0.25", "As5 0.945 -2.104 1.974 -0.71 -0.26", "Ga6 -3.406 -0.002 0.715 +0.67 +0.19", "In7 -1.144 -2.233 -2.472 +0.70 +0.20", "In8 -1.144 2.238 -2.473 +0.70 +0.21", "Ga9 5.122 -0.004 0.583 +0.68 -0.14", "In10 3.003 -2.100 3.574 +0.70 -0.10", "In11 3.003 2.100 3.573 +0.70 -0.10", "As12 -3.224 2.093 1.994 -0.69 +0.06", "As13 -3.225 -2.097 1.993 -0.69 +0.06", "In14 3.049 -2.063 -2.330 +0.71 -0.05", "Ga15 0.958 4.154 0.642 +0.68 -0.06", "Ga16 0.957 -4.160 0.643 +0.68 -0.06"]}, "references": {"Te_As(+1)": "One Te lies on a 4-fold site of As, with 2 Ga at 2.73 Å and 2 In at 2.85 Å.", "Zn_Ga(-1)": "One Zn lies on a 4-fold site of Ga, with 4 As at 2.47 Å."}, "primitive_cell_Å": ["4.1530 0.0000 0.0000", "0.0000 4.1530 0.0000", "0.0000 0.0000 5.9224"], "supercell_matrix": [[3, -3, 0], [3, 3, 0], [0, 0, 3]], "nearest_image_Å": 17.6}, "run_times": ["r²SCAN relaxation in VASP, with core levels and a triplet's single point, 3 runs (216 atoms): 1,507 to 1,560 s each on 16 vCPUs (AMD EPYC, Intel Xeon).", "r²SCAN relaxation of the perfect cell in VASP, with core levels (216 atoms): 1,506 s on 16 vCPUs (AMD EPYC).", "r²SCAN single point in VASP, and its Bader charges in critic2, 4 runs (216 atoms): 838 to 1,472 s each on 16 vCPUs (AMD EPYC, Intel Xeon).", "r²SCAN single points without a core hole and with each, in VASP, from a semilocal warm-up, 6 runs (216 atoms): 1,099 to 2,804 s each on 16 vCPUs (AMD EPYC, Intel Xeon).", "HSE06 single point without a core hole, in VASP, from a semilocal warm-up, 6 runs (216 atoms): 2,165 to 3,449 s each on 16 vCPUs (AMD EPYC, Intel Xeon).", "HSE06 single point with a core hole, in VASP, from a semilocal warm-up, 7 runs (216 atoms): 2,270 to 3,953 s each on 16 vCPUs (AMD EPYC, Intel Xeon).", "PBEsol single points without a core hole and with each, in VASP, from a semilocal warm-up, 6 runs (216 atoms): 422 to 1,661 s each on 16 vCPUs (AMD EPYC, Intel Xeon).", "PBEsol single point without a core hole, in VASP, from a semilocal warm-up (216 atoms): 262 s on 16 vCPUs (AMD EPYC)."]}